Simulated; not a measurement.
{"film": "amorphous In–Ga–Zn oxide (In:Ga:Zn = 2:3:1)", "defect": "one or two trapped holes", "series": "Trapped holes in amorphous In–Ga–Zn oxide (In:Ga:Zn = 2:3:1), from site to site", "method": "Plane-wave PAW DFT in our DFT code, at the one k-point (¼, ¼, ¼) and at the film's own fixed lattice. r²SCAN found the structures, with the middle of a smooth cutoff at 330 eV in the searches and then at 540 eV. HSE06, DD-PBE0 and HISS are single points at those structures, at 510 eV. DD-PBE0 has 1/ε∞ = 0.282 of exact exchange, by the film's calculated ε∞, and HISS is a double range-separated hybrid. An even number of electrons was relaxed without spin, and then tested for a lower magnetic state in r²SCAN, but not in the hybrids. \"HSE06, relaxed\" is no single point, but has each structure converged again in HSE06. At each charge DFT relaxed starting structures about the site. Where a first round of those gave a form of the wanted sort, with an even number of electrons, a learned potential proposed more. The lowest form of that sort was taken, which needn't be the lowest in the cell. Where hops were searched, it then settled, step by step, into any lower minimum that it reaches with its charge kept, either over less than 0.2 eV or, if that minimum is no hop away, by a way no higher than its lowest hop. The film wasn't annealed about it. No atom comes or goes, and charge 0 is the perfect film. At +2 two O are bonded, as a peroxide. The first starts lay within about 3.5 Å of the chosen O, and were followed wherever they relaxed to. At +1 one hole is trapped, within 4.2 Å of the chosen O, and may lie on other atoms. A single hole counts as trapped if two atoms have at least 0.45 of its spin in r²SCAN, by Hirshfeld's moments. r²SCAN tends to spread a hole, and to distort the film too little about it. It may find none where a hybrid would, and the hybrids' single points may bind one too weakly. That, or a missed form, would make the correlation energy U too low. So a hole was also relaxed in HSE06 directly, with the metals pushed back from one O near the defect, and the spin set there. It began from r²SCAN's lowest minimum, or from the form with no hole, and r²SCAN's starts may include its result. In \"HSE06, relaxed\", levels and comparisons between sites take the lower of the two forms, unless that hole went over 4.2 Å away. Where it's over 0.1 eV the lower, those comparisons leave out the other methods' values that involve this charge, as a film's means always do. They leave out those values in every method where HSE06's hole didn't stay at the defect, and r²SCAN's lies over 0.2 eV above one that spread or went elsewhere. A formation energy has the Fermi level at the same method's conduction edge and has Kumagai and Oba's correction for a charge's images. A level (q/q′) is the Fermi level at which those charges' lowest forms tie. Unless they say otherwise, levels are counted from the same method's conduction edge in the perfect cell, with its atoms at rest, so a positive one is in the band. The valence edge is that cell's highest filled level, and a level under it means that the holes would rather be in the band. Two charges' forms may lie at different places, and what is calculated from both then includes the energy of that move. The edges are from a 2×2×2 mesh through Γ. Electrons that spread over more than a quarter of the atoms are the band's, and give no value. Atoms' charges and spins, lengths and harmonic wavenumbers are r²SCAN's, the last with all but the defect's own atoms held. A free energy adds the ideal gases, those atoms' modes and an O₂'s spin states, less the chosen O's three modes for each O of the film that those atoms include or replace, and no other change in the film's vibrations or edges. To see whether the glass itself had relaxed, each of r²SCAN's forms was undone and relaxed, which can miss a gain. A form one hop away wasn't, and may include one. It's the end of a hop that was recorded, and others may end lower. In, Ga and Zn count as bonded to O, F or N within 2.65, 2.35 and 2.5 Å, and to Cl within 0.35 more. Two anions are bonded within 2.1 Å, or 2.3 with Cl. A metal's count of O leaves out an added O₂. Its bond to O is broken or made if it passes that length by 0.15 Å on both sides. Coordinates are in Å from the middle of the defect's anions, or from the O that has most of a lone hole, as are a form's distances to the chosen site and to other forms. The film's change leaves out any atom that is added or taken out, with its bonds.", "film's_making": "The film is modelled by 8 cubic, periodic and stoichiometric cells of 174 atoms, with no surface and no hydrogen of their own. A learned potential cooled each from a melt, at 10 K/ps from 1,900 to 700 K, at no pressure. r²SCAN relaxed the cells to zero pressure, though a cube keeps a shear stress of about 1 GPa, and aged them: it put a vacancy (neutral, and +2) or a proton at each O, or a hydride beside each metal atom, relaxed, undid that and relaxed again, and kept any form that was over 0.04 eV lower with no O–O or metal–metal bond. A wider search can still find lower ones. A sputtered or ALD film isn't made so, and its structure may differ.", "known_errors": "At 30 sites of ten such defects in three compositions, r²SCAN's search was repeated with up to twice the starts and other random shakes. Of their 55 forms, 51 kept their energy within 0.05 eV. The other four differed by 0.3 to 0.5 eV (20 to 35% of r²SCAN's mean gap), two each way, so a search can miss a lower form. In cells four times as large, relaxed again in r²SCAN at the lower cutoff and with no new search, 55 formation energies moved by 0.13 eV, and 39 levels by 0.12 (root mean squares; both about 9% of that gap). Those of charged added O, of two holes and of two trapped electrons moved by up to 0.5. One lone hole spread further there. At the same structures, 16 r²SCAN levels differed in VASP by 0.04 eV, and 47 formation energies by 0.08 (root mean squares; 3 and 6% of that gap). From each method's conduction edge, 27 two-electron levels of added O, and of N, F or Cl in an O's place, lay on average 0.60 eV higher in r²SCAN than in the RPA with G₀W₀'s edge, and 0.42 higher in HSE06 (20 and 14% of G₀W₀'s gap). DD-PBE0's and HISS's differed from the RPA's by 2 and 4% of it (root mean squares).", "lab_check": "No energy or level of this defect in an amorphous film was compared with a measurement, so those and their trends with composition are unchecked. We found no sound measured energy of a peroxide of In, Ga or Zn. In crystals, the enthalpies of making Li₂O₂, SrO₂ and BaO₂ from their metals' oxides and O₂ were compared with measured ones, at 298 K and with r²SCAN's harmonic modes. HSE06's were too high by 0.29 eV for each added O (a root mean square; 49% of their size), which misses our bar of 0.2 eV, DD-PBE0's by 49%, HISS's by 41% and r²SCAN's by 27%. HSE06's changes between metals were off by 17% of the measured changes, within our bar of 50%. In crystalline β-Ga₂O₃ a spin resonance is put down to a hole that traps itself on one O, though that is disputed. r²SCAN's search found none there, which is a miss. HSE06's direct relaxation was added after that, and so doesn't count, but traps one, with its level 0.14 eV (3% of the gap) over the valence edge. HSE06's gap of amorphous InGaZnO₄ is 21% under measured ones, and DD-PBE0's and HISS's are 8 to 9% over.", "cell": {"atoms": "In24 Ga36 Zn12 O102", "side_Å": 12.98, "film's_density_g/cm³": 5.81}, "site": "cell 7, site 167, an O that was chosen for having the largest share of its cell's highest filled level in r²SCAN, though its defect then led to a lower form of the cell", "that_O_in_the_perfect_film": {"its_metals_(and_how_many_O_each_has)": "Ga at 1.80 Å (4 O), Ga at 1.90 Å (5 O), Ga at 2.01 Å (5 O)", "Bader_charge_e": -1.31, "electron's_potential_energy_over_the_mean_at_O_eV": -0.47}, "cell's_gap_eV": {"r²SCAN": 1.35, "HSE06": 2.46, "DD-PBE0": 3.48, "HISS": 3.42, "HSE06, relaxed": 2.56}, "calculated_static_permittivity_in_the_correction": 12.9, "charges": [{"charge": "+2", "starting_structures": "45, of which 5 shared their charge with a band, or had no bond to hold it", "it_is": "a peroxide ion", "bonds": ["O–O at 1.477 Å"], "its_anions": [{"atom": "O", "its_metals_(and_how_many_O_each_has)": "In at 2.26 Å (6 O), In at 2.31 Å (5 O), In at 2.33 Å (5 O)", "Bader_charge_e": -0.72}, {"atom": "O", "Bader_charge_e": -0.69}], "from_the_chosen_site_Å": 3.11, "film's_change": {"furthest_move": "O by 3.40 Å", "move_over_0.5_Å": "4 O, 1 Ga and 1 In", "bonds_broken": "3 In–O, 6 Ga–O and 1 Zn–O", "bonds_made": "2 In–O, 4 Ga–O and 2 Zn–O"}, "its_own_atoms'_wavenumbers_cm⁻¹": [886, 564, 389, 343, 275, 186], "of_which_the_images'_correction_in_r²SCAN_eV": 0.22}, {"charge": "+1", "starting_structures": "13, of which 12 trapped their charge on other atoms", "atoms_with_at_least_0.1_of_the_hole's_spin": [{"atom": "O", "Bader_charge_e": -0.91, "spin": 0.63}, {"atom": "O", "its_metals_(and_how_many_O_each_has)": "Ga at 1.85 Å (5 O), Ga at 1.93 Å (5 O), Zn at 2.05 Å (5 O)", "Bader_charge_e": -1.18, "spin": 0.23, "from_the_first_Å": 2.33}], "from_the_chosen_site_Å": 2.38, "film's_change": {"furthest_move": "O by 3.51 Å", "move_over_0.5_Å": "5 O and 1 Ga", "bonds_broken": "3 In–O, 5 Ga–O and 2 Zn–O", "bonds_made": "5 Ga–O and 2 Zn–O"}, "of_which_the_images'_correction_in_r²SCAN_eV": 0.03, "the_hole_as_it_relaxed_in_HSE06_directly,_with_that_method's_lengths_and_spins": {"atoms_with_at_least_0.1_of_the_hole's_spin": [{"atom": "O", "its_metals_(and_how_many_O_each_has)": "Ga at 1.89 Å (5 O), Zn at 1.95 Å (4 O), Zn at 1.98 Å (5 O)", "spin": 0.68}, {"atom": "O", "its_metals_(and_how_many_O_each_has)": "Ga at 1.86 Å (5 O), Ga at 1.97 Å (5 O), In at 2.06 Å (5 O)", "spin": 0.14, "from_the_first_Å": 2.56}], "from_the_chosen_site_Å": 7.58, "from_the_other_charges'_forms_Å": {"+2": 8.2}, "film's_change": {"furthest_move": "O by 0.40 Å", "bonds_broken": "1 In–O and 1 Ga–O"}, "notes": ["Here the hole went to an O 7.6 Å from the chosen one, so this form isn't counted in the levels."]}}], "between_the_charges'_forms_in_r²SCAN_Å": {"+2 and +1": 1.9}, "notes": ["Adding this defect and undoing it lowered the cell by 0.49 eV in r²SCAN, so the search began again from the lower cell, in which the chosen O may have moved, and all values are counted from that.", "At charge +2, a lower form was kept from the search before that. Its film's change may include the difference between the two cells."], "note_on_the_runs": "A run of rough relaxations has up to four, with the time of all and the steps of the longest.", "run_times": ["rough r²SCAN relaxations of a search, in our DFT code, 58 runs (174 atoms): 111 to 3,079 s each on 4 vCPUs (AMD EPYC, Intel Xeon).", "relaxations with a learned potential, and not DFT, 2 runs (174 atoms): 7 to 9 s each on one shared H100.", "r²SCAN relaxation and single point, in our DFT code, 4 runs (174 atoms): 268 to 855 s each on 8 vCPUs (AMD EPYC, Intel Xeon).", "single points in HSE06, DD-PBE0, HISS, with the search for lower states, in our DFT code, 3 runs (174 atoms): 39 to 91 s each on one H100.", "HSE06 relaxation and single point, in our DFT code, 4 runs (174 atoms): 22 to 72 s each on one H100.", "r²SCAN force constants by finite differences, in our DFT code, 2 runs (174 atoms): 164 to 349 s each on 8 vCPUs (AMD EPYC).", "r²SCAN relaxation and single point, in our DFT code (174 atoms): 14 s on one H200.", "rough r²SCAN relaxations of a search, in our DFT code (174 atoms): 10 s on one H200.", "single points in r²SCAN, HSE06, DD-PBE0, HISS, with the search for lower states, in our DFT code (174 atoms): 132 s on one H100.", "single points in HSE06, with the search for lower states, in our DFT code (174 atoms): 40 s on one H100."]}